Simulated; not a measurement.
{"formula": "La5Fe3Al2", "space_group": "I2_13", "property": "electric field gradients and quadrupole couplings", "method": {"name": "r²SCAN", "program": "dft", "known_error": "In our tests on 74 crystals, none a known magnet or with a U, 83 quadrupole couplings lay typically 10% from the measured ones, but small ones can be far off, and in four salts with nearly degenerate d orbitals Fe's Mössbauer splittings were mostly 1.6 to 3 times too large."}, "notes": ["The gradients are for atoms at rest. Vzz is the tensor's principal value of largest size. A coupling is the size of eQVzz/h, for the isotope's tabulated quadrupole moment Q (Stone, IAEA, INDC(NDS)-0833, 2021). A site's number counts its element's sites in the structure's order.", "The remaining notes are on the crystal's structure and ground state.", "r²SCAN puts the magnetic metals Cr, Fe and Co too low in energy beside many of their compounds, so one that has been made can seem unstable, most of all where that element is among its competing phases.", "r²SCAN can give a metal moments that are too large, or that the real one lacks, and can choose the wrong order."], "caution": "Some of these results are doubtful; see the notes after them.", "structure": {"cell": {"a": 9.975}, "sites": [["La", "8a", 0.1035, 0.1035, 0.1035], ["La", "12b", 0.44, 0, 0.25], ["Fe", "12b", 0.8577, 0, 0.25], ["Al", "8a", 0.2932, 0.2932, 0.2932]], "relaxed_in": "r²SCAN", "starting_structure": "a guess, made by putting other elements into another crystal's structure, and relaxing or resizing it with learned potentials"}, "values": {"sites": {"La1": {"Vzz_1e21_V_per_m2": -6.37, "asymmetry": 0.26, "isotope": "139La", "quadrupole_coupling_size_MHz": 31.7, "highest_NQR_line_MHz": 6.76}, "La2": {"Vzz_1e21_V_per_m2": 19.2, "asymmetry": 0.28, "isotope": "139La", "quadrupole_coupling_size_MHz": 95.7, "highest_NQR_line_MHz": 20.3}, "Fe": {"Vzz_1e21_V_per_m2": 7.5, "asymmetry": 0.42}, "Al": {"Vzz_1e21_V_per_m2": 1.86, "asymmetry": 0.25, "isotope": "27Al", "quadrupole_coupling_size_MHz": 6.61, "highest_NQR_line_MHz": 1.96}}}, "ground_state": {"method": "r²SCAN", "program": "dft", "energy_above_hull_meV_per_atom": 214, "magnetic_order": "antiferromagnetic"}, "notes_on_the_results": {"notes": ["By Löwdin's projections, Al's p orbital along the axis of Vzz holds 0.77 electrons, and the two across it 0.83 each on average. These counts move charge from anions to cations, so they compare only between sites with like neighbours, and to about 0.03 electron. In our tests an imbalance of under 0.2 electron followed the gradient poorly.", "At La1, La2 and Fe, a coarser mesh of k-points may change the gradient by up to a quarter, or by 0.04 × 10²¹ V/m² where it is small.", "The gradients are those of the magnetic state, whose order, uneven filling of the orbitals or slight distortion can give a site a gradient or an asymmetry that the structure's symmetry forbids. Where it makes a site's atoms differ, the largest is given. Vzz runs from −6.37 to −5.81 at La1, from +15.2 to +19.2 at La2 and from −7.20 to +7.50 at Fe. An NQR line leaves out the hyperfine field of that order, which would split it.", "The remaining notes are on the crystal's structure and ground state.", "A non-collinear magnetic order, of which none was calculated, is likely to be lower.", "In its magnetic order, a distortion strains the crystal by up to 0.8% and shifts atoms by up to 0.05 Å, which is averaged out in the structure that is given."]}, "run_times": {"this_property": ["r²SCAN single point with electric field gradients, 2 runs (40 atoms, spin-polarised): 13 min (54 k-points) and 32 min (108 k-points) on 16 vCPUs (Intel Xeon).", "r²SCAN single point (40 atoms, 108 k-points, spin-polarised): 33 min on 16 vCPUs (Intel Xeon).", "Together these used 21 vCPU-hours."]}}